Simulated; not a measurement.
{"formula": "Ta2AuAl3", "space_group": "P6_3/mmc", "property": "relaxed structure and formation energy", "method": {"name": "r²SCAN", "program": "our DFT code", "known_error": "On alloys and other crystals with few anions or none in our tests, it missed measured formation enthalpies by 0.05 eV per atom and volumes by 1.5% on average. Its competing phases and elements may have used one too. Put on one zero, their energies agreed within 0.13 meV per atom in nine of ten, but about one magnetic run in fifty ended in another state."}, "notes": ["A learned potential took the relaxation's first steps, and DFT finished it. No distortion of lower symmetry was looked for, except any that an order of spins or orbitals brings, so the crystal may be unstable against one.", "The values with spin–orbit coupling rest on a further run, with no atom moved. All the others leave it out. In our tests on six compounds, our DFT code and VASP differed by 0.01 eV per atom on average in the coupling's effect on the formation energy.", "The hull is built from a list of measured and predicted phases of these elements, in the same method. Most of those were relaxed by a learned potential and then loosely by DFT, which in a few left the potential's cell as it was.", "In our tests the cohesive energies of 22 transition metals missed by 0.4 eV per atom on average, and a compound carries its elements' errors in proportion.", "The states at the Fermi level are averaged over about 0.1 eV.", "The formation energy is relative to bcc Ta, fcc Au and fcc Al.", "Our list of phases has no other structure of this formula, so none was compared."], "structure": {"cell": {"a": 5.187, "c": 8.117}, "sites": [["Ta", "4f", "1/3", "2/3", 0.0723], ["Au", "2a", 0, 0, 0], ["Al", "6h", 0.8271, 0.6542, 0.25]], "relaxed_in": "r²SCAN", "before_relaxation": {"source": "a calculated one from the Alexandria database", "space_group": "P6_3/mmc", "cell": {"a": 5.216, "c": 8.171}, "sites": [["Ta", "4f", "1/3", "2/3", 0.0724], ["Au", "2a", 0, 0, 0], ["Al", "6h", 0.8265, 0.653, 0.25]]}}, "values": {"formation_energy_eV_per_atom": -0.431, "energy_above_hull_meV_per_atom": 0, "cohesive_energy_eV_per_atom": 5.45, "band_gap_eV": 0.0, "states_at_fermi_level_per_eV_per_atom": 0.21, "unenhanced_sommerfeld_coefficient_mJ_per_K2_per_mol_of_atoms": 0.49, "density_g_per_cm3": 11.24, "volume_Å3_per_atom": 15.76, "magnetic_order": "none", "formation_energy_with_spin_orbit_eV_per_atom": -0.449, "band_gap_with_spin_orbit_eV": 0.0, "states_at_fermi_level_with_spin_orbit_per_eV_per_atom": 0.2, "dimensions_of_bonding": 3, "is_polar": false, "nearest_neighbours_Å": {"Al–Al": 2.5, "Au–Al": 2.56, "Ta–Ta": 2.89}, "neighbours": {"Ta": "4 Ta (1 at 2.89 and 3 at 3.22 Å), 9 Al (6 at 2.97 and 3 at 2.99 Å) and 3 Au at 3.05 Å", "Au": "6 Al at 2.56 Å and 6 Ta at 3.05 Å [icosahedron]", "Al": "4 Al (2 at 2.50 and 2 at 2.69 Å), 2 Au at 2.56 Å and 6 Ta (4 at 2.97 and 2 at 2.99 Å) [icosahedron]"}, "lowest_mixture_of_other_formulas": [{"formula": "AuAl2", "space_group": "Fm-3m", "share_of_atoms": 0.5, "formation_energy_eV_per_atom": -0.483, "structure_is_from": "the Materials Project"}, {"formula": "Ta2Al", "space_group": "P4_2/mnm", "share_of_atoms": 0.5, "formation_energy_eV_per_atom": -0.302, "structure_is_from": "the Materials Project"}], "energy_above_that_mixture_meV_per_atom": -39}, "notes_on_the_results": {"notes": ["The relaxed crystal is itself among the listed phases, one from Alexandria.", "No lower state came from starting with parallel spins.", "It has no gap, as the valence and conduction bands overlap, by at least 0.49 eV.", "With spin–orbit coupling it has no gap, as the valence and conduction bands overlap by at least 0.29 eV. Without it there is none, as they overlap by at least 0.49 eV. The two overlaps come from different k-points, so a change in them needn't all be the coupling's."]}, "run_times": {"relaxation_and_ground_state": ["The learned potential PET-MAD, first guess at the structure, which DFT may not use (12 atoms): 12 s on 4 vCPUs (Intel Xeon).", "Our DFT code, r²SCAN single point, 5 runs (12 atoms): from 4 s (245 k-points, light settings) to 19 s (600 k-points) on 4 vCPUs, summing to 47 s.", "Our DFT code, r²SCAN relaxation (12 atoms, 245 k-points, 6 steps): 8 s on 4 vCPUs (AMD EPYC).", "Our DFT code, r²SCAN single point with band energies, 4 runs (12 atoms, 320 k-points): from 11 s (bands at 35 k-points) to 23 s (bands at 125 k-points) on 4 vCPUs, summing to 70 s.", "Our DFT code, r²SCAN single point with density of states (12 atoms, 144 k-points, 1,152-point k-mesh for the density of states): 10 s on 4 vCPUs (AMD EPYC 9R45).", "Our DFT code, r²SCAN+SOC single point with density of states (12 atoms, 144 k-points, 1,152-point k-mesh for the density of states): 24 s on 16 vCPUs (AMD EPYC).", "Our DFT code, r²SCAN+SOC single point with band energies (12 atoms, 144 k-points, bands at 11 k-points): 29 s on 4 vCPUs (Intel Xeon Platinum 8259CL).", "Together these used 18 vCPU-minutes."]}}